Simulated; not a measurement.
{"formula": "Na4Sn3F10", "space_group": "C2/c", "property": "elastic stiffness", "method": {"name": "r²SCAN, from the stresses under small strains with the atoms relaxed, at 0 K", "program": "dft", "known_error": "In our tests of r²SCAN on semiconductors and insulators without moments, the bulk modulus was typically 6% from the measured one (167 crystals), and the shear modulus 4%, mostly too high (57)."}, "notes": ["The values leave out spin–orbit coupling.", "The remaining notes are on the crystal's structure and ground state.", "The gap of a halide in r²SCAN is typically 25 to 35% too narrow, by our tests."], "caution": "Some of these results are doubtful; see the notes after them.", "structure": {"cell": {"a": 12.001, "b": 18.049, "c": 5.403, "beta": 91.77}, "sites": [["Na", "4e", 0, 0.0471, 0.25], ["Na", "4e", 0, 0.8442, 0.25], ["Na", "8f", 0.1713, 0.2291, 0.2498], ["Sn", "4e", 0, 0.657, 0.25], ["Sn", "8f", 0.2488, 0.0809, 0.8347], ["F", "8f", 0.036, 0.2587, 0.515], ["F", "8f", 0.1045, 0.0491, 0.614], ["F", "8f", 0.122, 0.122, 0.0499], ["F", "8f", 0.1693, 0.3195, 0.9349], ["F", "8f", 0.2328, 0.1703, 0.6075]], "relaxed_in": "r²SCAN", "starting_structure": "a measured one from the Crystallography Open Database"}, "values": {"bulk_modulus_GPa": null, "shear_modulus_GPa": null, "young_modulus_GPa": null, "poisson_ratio": null, "elastically_stable": null, "elastic_constants_GPa": null, "density_g_per_cm3": 3.62}, "measured": ["Measured: density 3.42 g/cm³ (single crystal, X-ray diffraction)."], "ground_state": {"method": "r²SCAN", "program": "dft", "energy_above_hull_meV_per_atom": 0, "magnetic_order": "none"}, "notes_on_the_results": {"notes": ["A strain of about 1% moves atoms by up to 0.23 Å, too far for the stresses to be taken as linear in it, so there are no reliable elastic constants. The crystal is very soft along that motion, or unstable. Atoms of the site Na2, counting that element's sites in the structure's order, move furthest, one of them roughly along [10−1], under the strain ε₂ = −1%, ε₄ = +1.5% (x along a and y in the plane of a and b).", "A linear fit to the stresses all the same gives, in GPa, C₁₁ = 43.8, C₁₂ = 14.4, C₁₃ = 16.3, C₂₂ = 29.4, C₂₃ = 14.4, C₃₃ = 48.4, C₄₄ = 9.2, C₅₅ = 13.8, C₆₆ = 10.4, C₁₅ = 4.6, C₂₅ = 1.3, C₃₅ = 3.1, C₄₆ = −3.1 (atoms relaxed under strains of about 1%, x along a and y in the plane of a and b). Hill's mean of those gives a bulk modulus of 22.7 GPa and a shear modulus of 11.2 GPa. These numbers may be far off, and don't count as results.", "The remaining notes are on the crystal's structure and ground state.", "Its volume ends 5% smaller than in the measured structure from which it began, which is beyond the usual error."]}, "run_times": {"this_property": ["r²SCAN relaxation in a fixed cell for the elastic constants, 8 runs (34 atoms, 32 k-points): from 20 s (5 steps) to 81 s (7 steps) on 16 vCPUs, summing to 6.3 min."]}}